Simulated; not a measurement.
{"formula": "YVFe4", "space_group": "F-43m", "property": "band gap", "method": {"name": "HSE06, without phonons or spin–orbit coupling", "program": "dft", "known_error": "In our tests HSE06 closed several narrow gaps, of up to 0.3 eV, and an optical one of 0.75 eV. A zero can also be false where the real crystal has a lower symmetry."}, "notes": ["The remaining notes are on the crystal's structure and ground state.", "r²SCAN puts the magnetic metals Cr, Fe and Co too low in energy beside many of their compounds, so one that has been made can seem unstable, most of all where that element is among its competing phases.", "r²SCAN can give a metal moments that are too large, or that the real one lacks, and can choose the wrong order."], "values": {"band_gap_eV": 0.0}, "structure": {"cell": {"a": 7.087}, "sites": [["Y", "4a", 0, 0, 0], ["V", "4c", 0.25, 0.25, 0.25], ["Fe", "16e", 0.6242, 0.6242, 0.6242]], "relaxed_in": "r²SCAN", "starting_structure": "a calculated one from the Alexandria database"}, "ground_state": {"method": "r²SCAN", "program": "dft", "energy_above_hull_meV_per_atom": 115, "band_gap_eV": 0.0, "magnetic_order": "ferrimagnetic"}, "notes_on_the_results": {"notes": ["Neither spin has a gap at the Fermi level in HSE06."]}, "run_times": {"this_property": ["HSE06 single point with band energies (6 atoms, 6×6×6 k-mesh, bands at 5 k-points, spin-polarised): 75 s on 16 vCPUs (Intel Xeon).", "HSE06 single point (6 atoms, 6×6×6 k-mesh, spin-polarised): 52 s on 16 vCPUs (Intel Xeon).", "Together these used 34 vCPU-minutes."]}}